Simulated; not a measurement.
{"formula": "KSc(CO3)2", "space_group": "R-3", "property": "orbital make-up of the electronic states", "method": {"name": "r²SCAN, with Löwdin's projections of the states", "program": "our DFT code", "known_error": "In our tests on 61 crystals, our DFT code and VASP agreed within 0.05 eV on a centre and 1 point on a share nine times in ten, but another choice of orbitals often changes a share by 10 to 60% of itself, and typically moves a centre by 0.1 eV, or by 0.3 for an early metal's d and 0.7 for a metal's p."}, "notes": ["Our DFT code projects the states on free atoms' orbitals, made orthogonal by Löwdin's method, and our own script averages over energy, so counts and shares are approximate.", "A shell's centre is the mean energy of the middle 80% of its filled states, over all its element's atoms, and its marks are the means around their 10% and 90% points. Its count includes its share of the bonds, so a formally empty shell has one too.", "What a shell has below the lowest energy that is counted, as in the 2s bands of N, O and F, is left out, so its count can be short.", "Energies are from the valence-band top, and states are counted down to −12 eV, or −17 for K 3p. A shell may have gaps between its marks, so its centre is a mean and needn't be a level. Weight in a distant band can pull a mark far out, and the centre too.", "The shares of the highest filled and the lowest empty state are means over any states that are degenerate with them. Those within 0.3 eV can differ, since a flatter band nearby can outweigh that state.", "The rest of the states lies in shells that aren't named, such as most elements' outer s, or in no orbital, as between the atoms. Most metals' empty p shells aren't projected on, so their neighbours' counts and shares take in part of that weight.", "The d shell of Sc is wide enough to take in part of the neighbours' states, so its weight in the filled states can be too high.", "The remaining notes are on the crystal's structure and ground state.", "The gap in r²SCAN is typically 20 to 30% too narrow, by our tests."], "caution": "The crystal's structure or ground state is in some doubt; see the notes after the results.", "structure": {"cell": {"a": 5.037, "c": 17.451}, "sites": [["K", "3a", 0, 0, 0], ["Sc", "3b", 0, 0, 0.5], ["C", "6c", 0, 0, 0.235], ["O", "18f", 0.0498, 0.4574, 0.9028]], "relaxed_in": "r²SCAN", "starting_structure": "a calculated one, made by putting other elements into a structure from the Materials Project or the Crystallography Open Database and relaxing it with the learned potential PET-OMat"}, "values": {"filled_shells": {"K 3p": {"electrons_per_atom": 6.0, "centre_eV": -11.02, "lower_mark_eV": -11.1, "upper_mark_eV": -11.0}, "Sc 3d": {"electrons_per_atom": 1.2, "centre_eV": -3.78, "lower_mark_eV": -7.7, "upper_mark_eV": -0.9}, "C 2p": {"electrons_per_atom": 1.4, "centre_eV": -5.86, "lower_mark_eV": -6.5, "upper_mark_eV": -5.4}, "O 2p": {"electrons_per_atom": 4.8, "centre_eV": -3.02, "lower_mark_eV": -7.0, "upper_mark_eV": -0.5}}, "shares_within_0.3_eV_of_the_valence_band_top_percent": {"O 2p": 97, "Sc 3d": 2, "the rest": 1}, "shares_within_0.3_eV_of_the_conduction_band_bottom_percent": {"Sc 3d": 73, "C 2p": 19, "O 2p": 6, "the rest": 2}, "shares_of_the_highest_filled_state_percent": {"O 2p": 96, "Sc 3d": 2, "the rest": 1}, "shares_of_the_lowest_empty_state_percent": {"Sc 3d": 71, "C 2p": 22, "O 2p": 5, "the rest": 2}}, "ground_state": {"method": "r²SCAN", "program": "our DFT code", "energy_above_hull_meV_per_atom": 0, "magnetic_order": "none"}, "notes_on_the_results": {"notes": ["The highest energy at which K 3p holds most of the states is −10.95 eV, and the next band begins 2.30 eV above that.", "The remaining notes are on the crystal's structure and ground state.", "Learned potentials relaxed some other structures of this formula and put them higher, and DFT didn't calculate them, so one may still be lower."]}, "run_times": {"this_property": ["Our DFT code, r²SCAN single point with density of states (10 atoms, 6×6×6 k-mesh, 13×13×13 k-mesh for the density of states): 9 s on 16 vCPUs (Intel Xeon)."]}}